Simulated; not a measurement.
{"formula": "NiTiO3", "space_group": "R-3", "property": "relaxed structure and ground state", "method": {"name": "PBEsol", "program": "dft", "in_general": "The crystal is relaxed with density functional theory in a plane-wave PAW code, using PBEsol, a GGA functional, with spin. DFT starts from a learned potential's guess (PET-MAD or PET-OMat) where that lies near the starting structure, and from the starting structure too where the guess goes far. A few collinear magnetic orders are tried wherever a moment survives, and the relaxation keeps the starting symmetry unless such an order lowers it. All this is at 0 K, for perfectly ordered crystals, without zero-point energy, spin–orbit coupling, a Hubbard U or long-range dispersion forces."}, "values": {"volume_Å3_per_atom": 9.79, "density_g_per_cm3": 5.24, "formation_energy_eV_per_atom": -2.13, "band_gap_eV": 0.98, "least_direct_gap_eV": 1.11, "magnetic_order": "antiferromagnetic", "net_spin_moment_μB_per_formula_unit": 0.0, "largest_atomic_spin_moment_μB": 1.45}, "structure": {"cell": {"a": 5.002, "c": 13.552}, "sites": [["Ni", "6c", 0, 0, 0.1518], ["Ti", "6c", 0, 0, 0.356], ["O", "18f", 0.0107, 0.6973, 0.252]], "relaxed_in": "PBEsol", "starting_structure": "a measured one from the Crystallography Open Database", "before_relaxation": {"space_group": "R-3", "cell": {"a": 5.032, "c": 13.792}, "sites": [["Ni", "6c", 0, 0, 0.1494], ["Ti", "6c", 0, 0, 0.3555], ["O", "18f", 0.0178, 0.7027, 0.2545]]}}, "measured": ["Measured at an unlisted temperature: a = 5.032 Å and c = 13.792 Å (Liferovich and Mitchell, Physics and Chemistry of Minerals, 2005; COD 9007389). The relaxed volume is 2.9% smaller. In the measured cell, the relaxed fractional coordinates put every atom within 0.05 Å of its measured place."], "notes_on_the_results": {"notes": ["Relaxed NiTiO₃: space group R-3, 10 atoms in the primitive cell, 9.79 Å³ per atom, 5.24 g/cm³", "Neighbours: Ni has 6 O (3 at 2.01 and 3 at 2.05 Å) [NiO₆ octahedron, angles 81 to 99°]. Ti has 6 O (3 at 1.87 and 3 at 2.09 Å) [TiO₆ octahedron, uneven bonds, angles 79 to 103°]. O has 2 Ti at 1.87 and 2.09 Å and 2 Ni at 2.01 and 2.05 Å. The shortest Ni–Ti distance is 2.77 Å, Ni–Ni 2.92 Å and Ti–Ti 2.95 Å.", "Formation energy: −2.130 eV per atom, from ferromagnetic fcc Ni (space group Fm-3m), ω-Ti (space group P6/mmm; PBEsol puts this form 14 meV per atom lower than hcp Ti) and O₂ molecules.", "Magnetism: antiferromagnetic, with no net moment. Spins are parallel out to 2.92 Å, and opposed in all of the Ni–Ni pairs at 4.11 Å and in none at 5.00 Å. The spins form alternating (001) layers, 4.5 Å apart. The moments within atomic spheres, whose radii are about 0.4 of each atom's shortest bond and so grow with it, are Ni ±1.45, Ti ±0.06, O ±0.09 μB.", "This is the lowest state found from nine collinear starts. On the structure relaxed from parallel spins, rougher runs with fewer k-points give the states these energies in meV per Ni, by the share of Ni–Ni pairs that are opposed: this order (none at 2.92 Å and all at 4.11 Å), −17.5; all at 2.92 Å and none at 4.11 Å, −13.4; all at 2.92 Å and all at 4.11 Å, −12.9; 2/3 at 2.92 Å and none at 4.11 Å, −11.6; parallel, 0. With the full k-points, and relaxed only where that promised a gain, this state lies 17.5 meV per Ni below parallel spins. This order promised next to none, so its structure is the one to which the parallel start relaxed. The list leaves out further states, from −9.1 up.", "Band gap (PBEsol): 0.98 eV, indirect. The least direct gap is 1.11 eV. That is in the zone of the magnetic cell, which is twice as large as the crystal's primitive cell and folds its bands."]}, "run_times": {"this_calculation": ["PBEsol single point, 13 runs: from 3 s (10 atoms, 5×5×5 k-mesh, light settings) to 41 s (20 atoms, 64 k-points, spin-polarised, light settings) on 4 vCPUs (Intel Xeon), summing to 4.7 min.", "PBEsol single point (20 atoms, 256 k-points, spin-polarised): 8 s on 16 vCPUs (Intel Xeon).", "PBEsol relaxation (10 atoms, 6×6×6 k-mesh, spin-polarised, 8 steps): 18 s on 16 vCPUs (Intel Xeon).", "PBEsol single point with band energies, 2 runs (20 atoms, 256 k-points, spin-polarised): 13 s (bands at 50 k-points) and 21 s (bands at 118 k-points) on 16 vCPUs (Intel Xeon).", "Together these used 35 vCPU-minutes."]}}